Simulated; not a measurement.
{"formula": "CuCrTe4", "space_group": "P2/m", "property": "magnetic moments under pressure", "method": {"name": "r²SCAN+rVV10, from cells of slightly less and more volume with the shape and atoms relaxed, at 0 K", "program": "dft", "known_error": "In our tests of r²SCAN on three strongly magnetic metals, the net moment's fall with pressure was within 12% of the measured one in two of them, but three times too small in YFe₂, and in 29 crystals whose d ln m/d ln V was 1 or more, another meta-GGA found no magnetic order in half, and typically differed by a factor of two in the rest."}, "notes": ["The values leave out spin–orbit coupling.", "The remaining notes are on the crystal's structure and ground state.", "r²SCAN+rVV10 can give a metal moments that are too large, or that the real one lacks, and can choose the wrong order."], "structure": {"cell": {"a": 5.566, "b": 3.954, "c": 7.132, "beta": 91.08}, "sites": [["Cu", "1a", 0, 0, 0], ["Cr", "1f", 0, 0.5, 0.5], ["Te", "2m", 0.297, 0, 0.374], ["Te", "2n", 0.2122, 0.5, 0.8454]], "relaxed_in": "r²SCAN+rVV10", "starting_structure": "a guess, made by putting other elements into another crystal's structure, and relaxing or resizing it with learned potentials"}, "values": {"log_moment_slope_with_log_volume": 0.47, "hydrostatic_bulk_modulus_GPa": 35.8}, "ground_state": {"method": "r²SCAN+rVV10", "program": "dft", "energy_above_hull_meV_per_atom": 25, "magnetic_order": "antiferromagnetic"}, "notes_on_the_results": {"notes": ["With 2% less and more volume (steps of 0.02 in ln V), and the shape and atoms relaxed, in the same magnetic order, the pressure changes by +0.75 and −0.69 GPa, which is a bulk modulus of 35.8 GPa. Each 1% of volume changes a by 0.43%, b by 0.13% and c by 0.45%, and the angles too.", "The integral of the spin density's size, which is 0.68 μB per atom, changes by −0.93% when squeezed and by +0.94% when stretched, so d ln m/d ln V is 0.47."]}, "run_times": {"this_property": ["r²SCAN+rVV10 relaxation in a fixed cell, 9 runs (12 atoms, 294 k-points, spin-polarised): from 51 s (3 steps) to 83 s (5 steps) on 16 vCPUs (AMD EPYC), summing to 10 min."]}}